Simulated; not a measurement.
{"material": "amorphous SiO₂/largely crystalline HfO₂ with an oxide layer of 75% La and 25% Ba", "family": "dipole layers between amorphous silica and largely crystalline hafnia", "design": {"dopant": "La", "codopant": "Ba", "share": 25}, "added_cations_1e14_per_cm2": {"Ba": 1.81, "La": 5.44}, "method": "Learned potentials made this structure. NEP89 quenched the two films, and PET-MAD relaxed them, and then, with every mass set to 25 u, melted the middle of the stack at 5000 K, held it at 3200 K for 4.5 ps, cooled it to 1400 K in 9 ps and then to 100 K, and relaxed it. r²SCAN at 500 eV (PAW, Γ point, dipole correction) then relaxed it for up to 12 steps, towards 0.12 eV/Å. Atoms tagged 0 stayed where the potentials put them, and those tagged 2 moved as one body. The undoped stacks' and crystalline oxides' values were calculated beforehand in the DFT code, with the same PAW files. A threshold shift is the vacuum step of a blank, which is the same stack with a layer of HfO₂, less this stack's.", "check_against_measurements": "This method missed its check: for six elements, differences between mean shifts were 0.32 V off, where 0.25 was allowed and predicting no change gives 0.44. That supports a large change's direction, and not its size. The other quantities are unchecked. No measured shift was compared for Ba.", "limits": "There is no silicon channel, gate metal or fixed charge, and the layer was put at the interface by hand. The potentials have no explicit long-range electrostatics. PET-MAD's energies favour large dipoles more than r²SCAN's do, so it probably exaggerates differences between layers. The slab's free faces can set its gap. The melt's height is fixed by an assumed volume for each oxide, which the added thickness mostly repeats.", "note": "This is one small glass. Its step scatters from glass to glass by 0.6 to 1.2 V, depending on the layer, so only the mean of many is a prediction. A state's shares are as the DFT code divides it among the atoms, and another division would give other shares.", "zero_of_the_shifts": "The blank only adds HfO₂ to HfO₂, which should shift nothing, yet its vacuum step lies 0.26 ± 0.05 V from that of the stack with no layer, for an unknown cause. So the zero of these shifts is unsure by about that much, and those from the blank were mostly more negative than the measured ones.", "threshold_shift_of_all_cells_V": {"mean": -0.888, "standard_error": 0.074, "cells": 128, "mean_from_the_stack_with_no_layer": -0.624}, "r2SCAN": {"vacuum_step_hafnia_less_silica_eV": -0.821, "slab_gap_eV": 3.524, "highest_filled_state_shares": {"O": 0.92, "Si": 0.08, "Hf": 0.0, "La": 0.0, "Ba": 0.0}, "lowest_empty_state_shares": {"O": 0.13, "Si": 0.01, "Hf": 0.01, "La": 0.84, "Ba": 0.0}, "threshold_shift_V": -0.195, "largest_force_left_eV_per_angstrom": 0.098, "dopants": {"Ba": {"effective_coordination_number": 6.6, "oxygen_bond_angstrom": 2.75, "share_of_its_oxygens_on_Si": 0.67, "share_of_its_oxygens_on_Hf": 0.4}, "La": {"effective_coordination_number": 4.58, "oxygen_bond_angstrom": 2.362, "share_of_its_oxygens_on_Si": 0.35, "share_of_its_oxygens_on_Hf": 0.58}}, "Si_O_Si_bridges": 43, "oxygens_on_one_Si": 10, "O_O_bonds": 0}, "structure_from_the_learned_potentials": {"cell_angstrom": [10.5, 10.5, 30.0], "elements": "O Si O O O Si Si Si Si O O Si O O O O Si O O O O O O Si O Si O O O O O Si O O O O Si O O Si O O Si O Si Si O O O Si Si Si Si O Si Si O Si O O O Si Si O O O O O O O O O O Hf O O O Hf Hf Hf O O O Hf O O O O Hf Hf Hf Hf O Hf Hf O O O O O Hf Hf O O O Hf Hf Hf O O O O O O O Hf O O O O O O O Hf O O Hf Hf Hf O O Hf O O O O Hf O O O O O O Hf La La O La La O O O O La O Ba O Ba La O O O O", "tags": "1001110111111100000110001101011101111010101110000101000111010000011100012222111221212111111121221122212122212222111211122112121221112211221122121111111111111111111", "positions_angstrom": [[4.646, 10.332, 12.675], [4.524, 10.298, 6.07], [1.972, 4.996, 6.616], [3.159, 0.269, 9.785], [2.554, 5.153, 11.217], [3.156, 0.222, 13.176], [3.104, 3.962, 7.186], [10.129, 7.221, 12.316], [5.446, 9.155, 11.858], [1.077, 8.606, 10.301], [8.933, 6.691, 13.254], [0.899, 9.566, 11.59], [2.857, 1.533, 12.215], [7.213, 4.092, 10.928], [4.598, 0.019, 7.708], [3.506, 0.895, 5.407], [0.924, 6.164, 7.081], [7.426, 4.479, 6.463], [9.435, 8.549, 8.78], [1.088, 6.733, 12.782], [7.016, 9.771, 11.858], [1.912, 10.171, 7.012], [0.801, 6.593, 8.65], [9.848, 1.529, 6.414], [10.113, 8.886, 12.389], [8.622, 5.527, 14.404], [3.828, 8.836, 5.846], [7.257, 1.564, 14.547], [4.62, 3.964, 6.519], [0.574, 4.146, 12.582], [4.537, 3.514, 10.797], [10.498, 7.622, 9.573], [3.237, 8.404, 8.364], [6.345, 1.612, 10.858], [2.705, 5.155, 13.987], [2.063, 2.782, 10.119], [2.311, 1.279, 10.703], [7.57, 10.186, 7.663], [7.132, 6.572, 9.691], [2.565, 8.672, 6.89], [8.621, 1.538, 12.132], [9.697, 3.078, 6.821], [7.034, 3.113, 14.231], [5.384, 7.919, 12.867], [5.966, 3.104, 11.404], [2.15, 1.126, 6.29], [9.974, 0.565, 7.727], [9.91, 5.659, 6.697], [6.497, 2.114, 7.05], [3.145, 4.058, 10.191], [7.138, 0.727, 6.48], [7.624, 0.657, 11.237], [8.919, 4.444, 7.169], [8.658, 4.427, 8.787], [4.135, 9.626, 8.993], [7.219, 5.057, 9.513], [5.048, 9.111, 10.239], [1.773, 5.223, 12.683], [6.092, 4.233, 8.665], [2.156, 9.525, 12.598], [2.488, 2.455, 7.186], [8.942, 10.105, 8.545], [6.124, 3.7, 7.122], [1.508, 7.546, 6.407], [8.492, 1.073, 5.635], [8.225, 4.12, 13.64], [8.56, 0.287, 9.952], [9.842, 6.749, 10.791], [3.309, 4.565, 8.651], [6.03, 0.002, 5.534], [0.724, 1.404, 5.557], [0.804, 0.604, 10.992], [3.647, 2.741, 22.775], [5.397, 3.858, 23.057], [0.15, 5.268, 22.575], [5.391, 5.229, 24.526], [7.297, 6.838, 18.613], [7.144, 0.285, 20.483], [7.078, 5.473, 20.358], [7.15, 1.275, 24.166], [7.148, 0.018, 22.584], [5.426, 1.348, 20.68], [1.896, 10.478, 24.538], [5.234, 2.807, 19.196], [7.145, 7.992, 22.767], [5.503, 9.33, 20.907], [1.918, 9.672, 20.823], [0.128, 4.239, 18.9], [5.481, 8.088, 18.864], [3.844, 0.035, 20.474], [0.146, 5.59, 20.432], [1.957, 3.084, 19.052], [3.636, 5.269, 22.575], [9.148, 2.714, 19.306], [8.901, 3.856, 23.059], [8.894, 5.231, 24.526], [9.175, 2.242, 17.34], [5.415, 4.163, 20.933], [8.903, 10.479, 24.536], [5.398, 10.479, 24.539], [5.395, 9.109, 23.066], [3.717, 5.618, 20.42], [3.644, 0.017, 22.582], [5.519, 6.719, 20.559], [0.15, 2.742, 22.777], [3.641, 6.52, 24.16], [1.898, 3.859, 23.063], [0.058, 0.025, 20.478], [0.149, 0.019, 22.578], [0.144, 7.993, 22.77], [5.401, 2.422, 24.586], [1.89, 7.672, 24.59], [8.788, 4.112, 20.794], [10.408, 6.836, 18.622], [8.97, 1.294, 20.761], [3.649, 1.272, 24.166], [3.248, 1.685, 19.548], [8.854, 6.658, 20.668], [10.361, 9.536, 18.711], [1.9, 2.421, 24.593], [5.395, 7.669, 24.588], [6.533, 4.451, 18.578], [7.218, 9.523, 18.852], [7.142, 6.522, 24.155], [1.88, 6.626, 20.476], [7.14, 5.268, 22.571], [6.27, 5.621, 16.811], [8.896, 9.11, 23.062], [0.15, 1.27, 24.166], [5.095, 2.012, 17.426], [5.598, 7.675, 16.832], [8.855, 8.053, 19.188], [7.152, 2.742, 22.772], [8.891, 7.671, 24.587], [0.48, 1.604, 19.266], [1.817, 4.082, 20.91], [1.893, 9.11, 23.063], [3.643, 7.992, 22.776], [7.233, 1.932, 19.133], [3.864, 6.841, 18.781], [1.894, 5.23, 24.537], [8.899, 2.422, 24.593], [8.915, 9.274, 20.898], [0.144, 6.523, 24.16], [9.641, 3.264, 11.218], [2.002, 8.141, 18.563], [1.762, 3.051, 17.048], [0.238, 0.728, 16.766], [0.986, 5.311, 16.694], [5.873, 3.203, 13.033], [9.023, 10.218, 16.105], [7.483, 6.273, 15.285], [9.916, 5.282, 15.273], [3.824, 7.176, 14.926], [2.055, 7.356, 16.37], [7.7, 8.907, 14.329], [3.652, 4.224, 18.947], [3.84, 2.956, 15.284], [7.153, 1.153, 16.818], [2.922, 0.502, 14.709], [6.579, 3.782, 15.643], [3.997, 9.512, 18.754], [4.488, 5.397, 16.097]]}, "structure_after_r2SCAN": {"cell_angstrom": [10.5, 10.5, 30.0], "elements": "O Si O O O Si Si Si Si O O Si O O O O Si O O O O O O Si O Si O O O O O Si O O O O Si O O Si O O Si O Si Si O O O Si Si Si Si O Si Si O Si O O O Si Si O O O O O O O O O O Hf O O O Hf Hf Hf O O O Hf O O O O Hf Hf Hf Hf O Hf Hf O O O O O Hf Hf O O O Hf Hf Hf O O O O O O O Hf O O O O O O O Hf O O Hf Hf Hf O O Hf O O O O Hf O O O O O O Hf La La O La La O O O O La O Ba O Ba La O O O O", "tags": "1001110111111100000110001101011101111010101110000101000111010000011100012222111221212111111121221122212122212222111211122112121221112211221122121111111111111111111", "positions_angstrom": [[4.71, 10.153, 12.783], [4.524, 10.298, 6.07], [1.972, 4.996, 6.616], [3.168, 0.264, 9.767], [2.734, 5.166, 11.21], [3.203, 0.116, 13.153], [3.104, 3.962, 7.186], [10.304, 7.18, 12.265], [5.547, 9.096, 11.813], [1.094, 8.661, 10.22], [9.17, 6.55, 13.187], [0.94, 9.571, 11.542], [3.009, 1.462, 12.213], [7.261, 4.086, 10.878], [4.598, 0.019, 7.708], [3.506, 0.895, 5.407], [0.924, 6.164, 7.081], [7.426, 4.479, 6.463], [9.435, 8.549, 8.78], [1.28, 6.728, 12.695], [7.083, 9.757, 11.837], [1.912, 10.171, 7.012], [0.801, 6.593, 8.65], [9.848, 1.529, 6.414], [10.205, 8.84, 12.362], [8.898, 5.338, 14.279], [3.828, 8.836, 5.846], [7.335, 1.416, 14.346], [4.62, 3.964, 6.519], [0.687, 4.155, 12.46], [4.609, 3.447, 10.76], [10.515, 7.643, 9.551], [3.237, 8.404, 8.364], [6.406, 1.58, 10.826], [2.781, 5.045, 13.968], [2.135, 2.779, 10.149], [2.377, 1.276, 10.726], [7.57, 10.186, 7.663], [7.16, 6.585, 9.663], [2.565, 8.672, 6.89], [8.693, 1.537, 12.093], [9.697, 3.078, 6.821], [7.265, 2.988, 14.082], [5.564, 7.776, 12.701], [6.05, 3.079, 11.353], [2.15, 1.126, 6.29], [9.974, 0.565, 7.727], [9.91, 5.659, 6.697], [6.497, 2.114, 7.05], [3.232, 4.038, 10.183], [7.138, 0.727, 6.48], [7.685, 0.645, 11.235], [8.919, 4.444, 7.169], [8.658, 4.427, 8.787], [4.135, 9.626, 8.993], [7.23, 5.071, 9.498], [5.078, 9.132, 10.221], [1.902, 5.192, 12.636], [6.092, 4.233, 8.665], [2.228, 9.47, 12.497], [2.488, 2.455, 7.186], [8.942, 10.105, 8.545], [6.124, 3.7, 7.122], [1.508, 7.546, 6.407], [8.492, 1.073, 5.635], [8.466, 3.969, 13.453], [8.618, 0.289, 9.949], [9.925, 6.737, 10.76], [3.309, 4.565, 8.651], [6.03, 0.002, 5.534], [0.724, 1.404, 5.557], [0.864, 0.636, 11.031], [4.171, 2.609, 22.424], [5.921, 3.726, 22.705], [0.674, 5.136, 22.224], [5.914, 5.097, 24.174], [7.757, 6.737, 18.291], [7.672, 0.161, 20.147], [7.586, 5.357, 20.043], [7.674, 1.143, 23.815], [7.672, -0.114, 22.233], [5.943, 1.195, 20.374], [2.42, 10.346, 24.187], [5.742, 2.652, 18.908], [7.669, 7.86, 22.416], [6.024, 9.188, 20.54], [2.433, 9.533, 20.476], [0.653, 4.101, 18.555], [5.972, 7.985, 18.582], [4.348, -0.092, 20.139], [0.642, 5.456, 20.081], [2.467, 2.944, 18.725], [4.16, 5.137, 22.224], [9.687, 2.577, 18.97], [9.425, 3.724, 22.708], [9.418, 5.099, 24.175], [9.691, 2.067, 17.027], [5.916, 4.028, 20.61], [9.427, 10.347, 24.185], [5.922, 10.347, 24.188], [5.919, 8.977, 22.715], [4.228, 5.463, 20.077], [4.168, -0.115, 22.231], [6.023, 6.587, 20.258], [0.674, 2.61, 22.426], [4.165, 6.388, 23.809], [2.422, 3.727, 22.712], [0.572, -0.115, 20.129], [0.673, -0.113, 22.227], [0.668, 7.861, 22.419], [5.925, 2.29, 24.235], [2.414, 7.54, 24.239], [9.324, 3.992, 20.453], [10.906, 6.692, 18.3], [9.496, 1.155, 20.42], [4.173, 1.14, 23.815], [3.759, 1.568, 19.27], [9.356, 6.539, 20.33], [10.871, 9.394, 18.37], [2.424, 2.289, 24.242], [5.919, 7.537, 24.237], [7.014, 4.323, 18.306], [7.732, 9.428, 18.482], [7.666, 6.39, 23.804], [2.396, 6.477, 20.123], [7.664, 5.136, 22.22], [6.58, 5.479, 16.613], [9.42, 8.978, 22.711], [0.674, 1.138, 23.815], [5.583, 1.78, 17.177], [6.019, 7.598, 16.489], [9.36, 7.917, 18.839], [7.676, 2.611, 22.421], [9.415, 7.54, 24.236], [1.019, 1.474, 18.97], [2.343, 3.955, 20.564], [2.417, 8.978, 22.712], [4.167, 7.86, 22.425], [7.747, 1.834, 18.846], [4.413, 6.688, 18.44], [2.418, 5.098, 24.186], [9.423, 2.29, 24.242], [9.422, 9.14, 20.546], [0.667, 6.392, 23.809], [9.698, 3.263, 11.164], [2.492, 8.007, 18.276], [2.232, 2.872, 16.73], [0.793, 0.563, 16.331], [1.474, 5.157, 16.316], [6.023, 3.192, 12.976], [9.491, 10.056, 15.708], [7.754, 6.113, 15.104], [10.164, 5.04, 15.16], [4.227, 7.05, 14.716], [2.442, 7.282, 16.084], [7.866, 8.69, 14.277], [4.168, 4.078, 18.589], [4.258, 2.746, 15.151], [7.687, 0.952, 16.589], [2.844, 0.395, 14.669], [6.953, 3.662, 15.518], [4.483, 9.387, 18.421], [4.807, 5.226, 15.868]]}, "run_times": ["melt and quench of 2 cells with the learned potential PET-MAD, 64 runs (163 atoms): 2,052 to 6,384 s each on 4 vCPUs (AMD EPYC, Intel Xeon).", "r²SCAN relaxation, 128 runs (163 atoms): 150 to 1,364 s each on 16 vCPUs (AMD EPYC, Intel Xeon).", "HSE06 single point, 4 runs (163 atoms): 572 to 714 s each on 16 vCPUs (AMD EPYC)."]}